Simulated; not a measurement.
{"series": "H crossing amorphous equal alloys of Zr", "what_changes": "the other metal", "about": "These values are gathered from the members' own records, and the series may have further members that aren't given here. A pair of members is compared in the methods that have both. The methods disagree on it if two put it in opposite orders, each by more than any stated margin, and it's otherwise too close to tell if one is within that margin. Signs are counted likewise. A percentage is null where the mean size is within the margin. Agreement between methods doesn't show that they're right.", "quantities": [{"quantity": "the solution energy at a cell's lowest site, from the element's gas (or diamond, or α-boron), in eV", "methods_and_checks": ["Plane-wave PAW DFT in VASP 6.6.1, as means over periodic cells of 100 to 120 atoms that learned potentials quenched. The learned potential PET-MAD-S 1.6 mapped the guest's sites and hops. r²SCAN chose among them, and relaxed the lowest site and the highest saddle. PBEsol and RPBE are single points on those structures, scaled to their own volumes of the host, and may themselves prefer others. No value includes vibrations, and the search can miss a lower site or chain. Between the cells of one glass, the activation energy of diffusion has a standard deviation of about 15%. The solution energy's is 0.06 eV for H in alloys and 0.2 eV in nitrides and carbides (of a typical 0.4 eV), 0.2 to 0.3 eV for N, O and F (about 10%), 0.3 to 0.4 eV for B, C and Cl (35 to 50%), and 0.2, 0.45 and 0.7 eV for He, S and Ar (about 20%). Br's is 0.7 eV, as large as its typical value. A smaller difference between two hosts may be chance. Its check against measurements missed. With zero-point terms, the main method's activation energies for H's hops in Pd–Si, Pd–Cu–Si and Fe–Ni–B were off by +32, +43 and −3%, or 26% on average, for a mark of 25% that was set beforehand. Four of those six measurements are of local hops, and against the two of long-range diffusion ours are about 50 and 80% too high. Near room temperature D was too low in all four glasses, by about 4 times (Fe–Ni–B), 30 (Pd–Si), several hundred or more (Ni–P) and 10⁵ (Ni–Zr, whose samples had less Zr and a few per cent of H). As effective barriers those are 34% too high on average, for the same mark, and their differences between the glasses were worse than a guess of none. In Pd–Si, r²SCAN's solution energy matched one that we derived from an isotherm, which is unsure by about 30%, while PBEsol's was 140% deeper and RPBE's about zero. The measured Fe–Ni glasses mostly had P or Mo too. A sample's H may fill its deepest sites, and against heavily loaded Ni–Zr and Ti–Ni our activation energies are about 70% higher."], "members": [{"member": "amorphous Ni₅₀Zr₅₀", "note": "Its record lists doubts.", "r²SCAN": -0.89, "PBEsol": -0.95, "RPBE": -0.66}, {"member": "amorphous Cu₅₀Zr₅₀", "r²SCAN": -0.95, "PBEsol": -0.99, "RPBE": -0.7}], "agreement": {"margin": 0.05, "all methods": {"on_each_member's_sign": {"agree": 2, "disagree": 0}, "on_each_pair's_order": {"agree": 0, "disagree": 0, "too_close_to_tell": 1}}, "PBEsol against r²SCAN": {"on_each_member's_sign": {"agree": 2, "disagree": 0}, "on_each_pair's_order": {"agree": 0, "disagree": 0, "too_close_to_tell": 1}, "mean_difference": -0.05, "mean_absolute_difference_as_percent_of_the_mean_size": 5.4, "mean_absolute_difference_in_changes_between_members_as_percent_of_their_mean_size": 33.3}, "RPBE against r²SCAN": {"on_each_member's_sign": {"agree": 2, "disagree": 0}, "on_each_pair's_order": {"agree": 0, "disagree": 0, "too_close_to_tell": 1}, "mean_difference": 0.24, "mean_absolute_difference_as_percent_of_the_mean_size": 26.1, "mean_absolute_difference_in_changes_between_members_as_percent_of_their_mean_size": 33.3}}}, {"quantity": "the activation energy of permeation: the highest saddle on the lowest endless chain, from the element's gas (or diamond, or α-boron), in eV", "methods_and_checks": ["Plane-wave PAW DFT in VASP 6.6.1, as means over periodic cells of 100 to 120 atoms that learned potentials quenched. The learned potential PET-MAD-S 1.6 mapped the guest's sites and hops. r²SCAN chose among them, and relaxed the lowest site and the highest saddle. PBEsol and RPBE are single points on those structures, scaled to their own volumes of the host, and may themselves prefer others. No value includes vibrations, and the search can miss a lower site or chain. Between the cells of one glass, the activation energy of diffusion has a standard deviation of about 15%. The solution energy's is 0.06 eV for H in alloys and 0.2 eV in nitrides and carbides (of a typical 0.4 eV), 0.2 to 0.3 eV for N, O and F (about 10%), 0.3 to 0.4 eV for B, C and Cl (35 to 50%), and 0.2, 0.45 and 0.7 eV for He, S and Ar (about 20%). Br's is 0.7 eV, as large as its typical value. A smaller difference between two hosts may be chance. Its check against measurements missed. With zero-point terms, the main method's activation energies for H's hops in Pd–Si, Pd–Cu–Si and Fe–Ni–B were off by +32, +43 and −3%, or 26% on average, for a mark of 25% that was set beforehand. Four of those six measurements are of local hops, and against the two of long-range diffusion ours are about 50 and 80% too high. Near room temperature D was too low in all four glasses, by about 4 times (Fe–Ni–B), 30 (Pd–Si), several hundred or more (Ni–P) and 10⁵ (Ni–Zr, whose samples had less Zr and a few per cent of H). As effective barriers those are 34% too high on average, for the same mark, and their differences between the glasses were worse than a guess of none. In Pd–Si, r²SCAN's solution energy matched one that we derived from an isotherm, which is unsure by about 30%, while PBEsol's was 140% deeper and RPBE's about zero. The measured Fe–Ni glasses mostly had P or Mo too. A sample's H may fill its deepest sites, and against heavily loaded Ni–Zr and Ti–Ni our activation energies are about 70% higher."], "members": [{"member": "amorphous Ni₅₀Zr₅₀", "note": "Its record lists doubts.", "r²SCAN": -0.17, "PBEsol": -0.27, "RPBE": 0.0}, {"member": "amorphous Cu₅₀Zr₅₀", "r²SCAN": -0.34, "PBEsol": -0.42, "RPBE": -0.16}], "agreement": {"margin": 0.05, "all methods": {"on_each_member's_sign": {"agree": 1, "disagree": 0, "too_close_to_tell": 1}, "on_each_pair's_order": {"agree": 1, "disagree": 0}}, "PBEsol against r²SCAN": {"on_each_member's_sign": {"agree": 2, "disagree": 0}, "on_each_pair's_order": {"agree": 1, "disagree": 0}, "mean_difference": -0.09, "mean_absolute_difference_as_percent_of_the_mean_size": 35.3, "mean_absolute_difference_in_changes_between_members_as_percent_of_their_mean_size": 11.8}, "RPBE against r²SCAN": {"on_each_member's_sign": {"agree": 1, "disagree": 0, "too_close_to_tell": 1}, "on_each_pair's_order": {"agree": 1, "disagree": 0}, "mean_difference": 0.175, "mean_absolute_difference_as_percent_of_the_mean_size": 68.6, "mean_absolute_difference_in_changes_between_members_as_percent_of_their_mean_size": 5.9}}}, {"quantity": "the activation energy of diffusion: the highest saddle on the lowest endless chain, over the lowest site, in eV", "methods_and_checks": ["Plane-wave PAW DFT in VASP 6.6.1, as means over periodic cells of 100 to 120 atoms that learned potentials quenched. The learned potential PET-MAD-S 1.6 mapped the guest's sites and hops. r²SCAN chose among them, and relaxed the lowest site and the highest saddle. PBEsol and RPBE are single points on those structures, scaled to their own volumes of the host, and may themselves prefer others. No value includes vibrations, and the search can miss a lower site or chain. Between the cells of one glass, the activation energy of diffusion has a standard deviation of about 15%. The solution energy's is 0.06 eV for H in alloys and 0.2 eV in nitrides and carbides (of a typical 0.4 eV), 0.2 to 0.3 eV for N, O and F (about 10%), 0.3 to 0.4 eV for B, C and Cl (35 to 50%), and 0.2, 0.45 and 0.7 eV for He, S and Ar (about 20%). Br's is 0.7 eV, as large as its typical value. A smaller difference between two hosts may be chance. Its check against measurements missed. With zero-point terms, the main method's activation energies for H's hops in Pd–Si, Pd–Cu–Si and Fe–Ni–B were off by +32, +43 and −3%, or 26% on average, for a mark of 25% that was set beforehand. Four of those six measurements are of local hops, and against the two of long-range diffusion ours are about 50 and 80% too high. Near room temperature D was too low in all four glasses, by about 4 times (Fe–Ni–B), 30 (Pd–Si), several hundred or more (Ni–P) and 10⁵ (Ni–Zr, whose samples had less Zr and a few per cent of H). As effective barriers those are 34% too high on average, for the same mark, and their differences between the glasses were worse than a guess of none. In Pd–Si, r²SCAN's solution energy matched one that we derived from an isotherm, which is unsure by about 30%, while PBEsol's was 140% deeper and RPBE's about zero. The measured Fe–Ni glasses mostly had P or Mo too. A sample's H may fill its deepest sites, and against heavily loaded Ni–Zr and Ti–Ni our activation energies are about 70% higher."], "members": [{"member": "amorphous Ni₅₀Zr₅₀", "note": "Its record lists doubts.", "r²SCAN": 0.72, "PBEsol": 0.68, "RPBE": 0.66}, {"member": "amorphous Cu₅₀Zr₅₀", "r²SCAN": 0.61, "PBEsol": 0.56, "RPBE": 0.54}], "agreement": {"margin": 0.05, "all methods": {"on_each_member's_sign": {"agree": 2, "disagree": 0}, "on_each_pair's_order": {"agree": 1, "disagree": 0}}, "PBEsol against r²SCAN": {"on_each_member's_sign": {"agree": 2, "disagree": 0}, "on_each_pair's_order": {"agree": 1, "disagree": 0}, "mean_difference": -0.045, "mean_absolute_difference_as_percent_of_the_mean_size": 6.8, "mean_absolute_difference_in_changes_between_members_as_percent_of_their_mean_size": 9.1}, "RPBE against r²SCAN": {"on_each_member's_sign": {"agree": 2, "disagree": 0}, "on_each_pair's_order": {"agree": 1, "disagree": 0}, "mean_difference": -0.065, "mean_absolute_difference_as_percent_of_the_mean_size": 9.8, "mean_absolute_difference_in_changes_between_members_as_percent_of_their_mean_size": 9.1}}}]}